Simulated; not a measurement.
{"formula": "Tm6CoBi2", "space_group": "P-62m", "property": "surface energy and work function", "of": {"face": "(1 1 -2 0)", "terminations": ["Tm, with 2 Tm at 0.32 Å beneath it as cut", "2 Tm, with CoBi2 at 0.95 Å beneath it as cut"]}, "method": {"name": "r²SCAN+rVV10 on a slab", "program": "our DFT code", "known_error": "In our r²SCAN tests on four faces of Fe and Ni, work functions were 0.25 to 1.0 eV too low, and Fe's mean surface energy matched measurement; other magnets' are untested."}, "notes": ["The slab was started in the crystal's magnetic order, and no other was tried at the face.", "The surface stress is rough: in our test on one face of a metal, it went from 0.8 to 1.9 N/m with the mesh and the thickness.", "The moments are sizes, for each element's outermost atoms, however deep those lie. Each is within a sphere whose radius is about 0.4 of its atom's shortest bond, so a change in that bond at the face changes the value by that alone.", "The cut breaks 17.5 Tm–Tm (3.44 to 3.67 Å), 14.0 Tm–Bi (3.20 to 3.23 Å) and 1.7 Tm–Co (3.18 Å) bonds per nm², for the two new faces together.", "The slab's two sides differ, so its energy and stress are their means, and any pair of numbers is in the order of the terminations.", "The slab is bare and stoichiometric. A learned potential (PET-OMat) chose its cut and starting positions, from which r²SCAN+rVV10 relaxed it, with its middle held. A reconstruction may have been missed, and no other thickness was tried.", "The values leave out spin–orbit coupling.", "The remaining notes are on the crystal's structure and ground state.", "Tm is calculated as trivalent, with its 4f electrons held in the core, so their moment and levels are left out. Its PAW file is pslibrary's, regenerated with an added f projector that was set by agreement with VASP.", "r²SCAN puts the magnetic metals Cr, Fe and Co too low in energy beside many of their compounds, so one that has been made can seem unstable, most of all where that element is among its competing phases.", "The ground state's values with spin–orbit coupling are our DFT code's without it, plus the changes that VASP finds in r²SCAN, since our DFT code can't add it with our PAW files that hold 4f electrons in the core.", "r²SCAN+rVV10 can give a metal moments that are too large, or that the real one lacks, and can choose the wrong order."], "structure": {"cell": {"a": 8.149, "c": 4.06}, "sites": [["Tm", "3f", 0.3906, 0, 0], ["Tm", "3g", 0.766, 0, 0.5], ["Co", "1a", 0, 0, 0], ["Bi", "2d", "1/3", "2/3", 0.5]], "relaxed_in": "r²SCAN+rVV10", "starting_structure": "a calculated one from the Materials Project", "slab": {"atoms": 27, "thickness_A": 12.2, "surface_cell": {"a": 4.06, "b": 14.11, "gamma": 90.0}}}, "values": {"mean_surface_energy_J_per_m2": 1.15, "work_function_eV": [3.17, 3.25], "mean_tensile_surface_stress_averaged_over_directions_N_per_m": 1.0, "outer_atoms_move_out_from_slab_middle_A": [{"Tm": 0.15}, {"Tm": 0.0}], "moment_within_spheres_of_topmost_atoms_μB": [{"Co": 0.55}, {"Co": 0.59}], "their_moment_within_spheres_in_the_crystal_μB": [{"Co": 1.14}, {"Co": 1.14}]}, "ground_state": {"method": "r²SCAN+rVV10", "program": "our DFT code", "energy_above_hull_meV_per_atom": 8, "magnetic_order_without_4f_moments": "ferromagnetic"}, "notes_on_the_results": {"notes": ["The remaining notes are on the crystal's structure and ground state.", "Its lanthanide's own metal may have a lower magnetic order or stacking than we have counted, which could raise the energy above the hull slightly."]}, "run_times": {"this_property": ["The learned potential PET-OMat, first guess at the structure, which DFT may not use (9 atoms): 6 s on 4 vCPUs (AMD EPYC).", "The learned potential PET-OMat, screening and relaxations of candidate slabs, 3 runs (at most 96 atoms): from 27 s (1 face) to 2.2 min (9 faces) on 16 vCPUs (AMD EPYC), summing to 3.9 min.", "Our DFT code, r²SCAN+rVV10 relaxation in a fixed cell, 4 runs (spin-polarised, cell with vacuum): from 3.1 min (18 atoms, 45 k-points, 6 steps) to 5.6 min (27 atoms, 25 k-points, 7 steps) on 16 vCPUs (Intel Xeon), summing to 19 min.", "Our DFT code, r²SCAN+rVV10 single point, 6 runs (spin-polarised): from 76 s (9 atoms, 784 k-points) to 24 min (27 atoms, 56 k-points, cell with vacuum) on 16 vCPUs (Intel Xeon), summing to 46 min.", "Together these used 18 vCPU-hours.", "These runs were for 3 cuts of its faces together."]}}